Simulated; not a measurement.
{"formula": "LaCoZn", "space_group": "P-62m", "property": "relaxed structure and formation energy", "method": {"name": "r²SCAN", "program": "dft", "known_error": "On magnetic metals in our tests, it missed measured formation enthalpies by 0.08 eV per atom and volumes by 2% on average. Its competing phases and elements may have used any of our builds. Put on one zero, their energies agreed within 0.13 meV per atom in nine of ten, but about one magnetic run in fifty ended in another state."}, "notes": ["A learned potential took the relaxation's first steps, and DFT finished it. No distortion of lower symmetry was looked for, except any that an order of spins or orbitals brings, so the crystal may be unstable against one.", "The hull is built from a list of measured and predicted phases of these elements, in the same method. Most of those were relaxed by a learned potential and then loosely by DFT, which in a few left the potential's cell as it was.", "In our tests the cohesive energies of 22 transition metals missed by 0.4 eV per atom on average, and a compound carries its elements' errors in proportion.", "The states at the Fermi level are averaged over about 0.1 eV.", "A label such as Co1 counts that element's sites, in the structure's order.", "The formation energy is relative to double hcp La, ferromagnetic fcc Co (lower in r²SCAN than its usual form) and hcp Zn.", "r²SCAN puts the magnetic metals Cr, Fe and Co too low in energy beside many of their compounds, so one that has been made can seem unstable, most of all where that element is among its competing phases. In our tests, the formation energies of CoSb, Co₂P, Zr₂Co, HfCo₂, FeGe, FeSi and Cr₃Si lay about 0.1 to 0.2 eV per atom above measured ones, but those of Pt's alloys with Cr or Fe (CrPt₃, FePt, FePt₃ and Fe₃Pt) lay about as far below.", "r²SCAN can give a metal moments that are too large, or that the real one lacks, and can choose the wrong order."], "caution": "Some of these results are doubtful; see the notes after them.", "values": {"formation_energy_eV_per_atom": -0.061, "energy_above_hull_meV_per_atom": 166, "cohesive_energy_eV_per_atom": 3.44, "band_gap_eV": 0.0, "states_at_fermi_level_per_eV_per_atom": 0.66, "unenhanced_sommerfeld_coefficient_mJ_per_K2_per_mol_of_atoms": 1.55, "density_g_per_cm3": 7.23, "volume_Å3_per_atom": 20.17, "magnetic_order": "antiferromagnetic", "kind_of_order_is_decided_in_this_method": true, "net_moment_μB_per_formula_unit": 0.0, "dimensions_of_bonding": 3, "is_polar": false, "nearest_neighbours_Å": {"Co–Zn": 2.56, "La–Co": 2.93}, "neighbours": {"La": "5 Co (4 at 2.93 and 1 at 3.09 Å), 6 Zn (2 at 3.24 and 4 at 3.31 Å) and 6 La (4 at 3.81 and 2 at 3.88 Å)", "Co1": "6 Zn at 2.56 Å and 3 La at 3.09 Å", "Co2": "3 Zn at 2.92 Å and 6 La at 2.93 Å", "Zn": "4 Co (2 at 2.56 and 2 at 2.92 Å, the nearest two 99° apart), 2 Zn at 2.89 Å and 6 La (2 at 3.24 and 4 at 3.31 Å)"}, "shortest_distances_of_other_pairs_Å": {"Co–Co": 3.88}, "lowest_mixture_of_other_formulas": [{"formula": "LaCo2Zn", "space_group": "Pmma", "share_of_atoms": 0.444, "formation_energy_eV_per_atom": -0.177, "structure_is_from": "Alexandria"}, {"formula": "LaZn2", "space_group": "Imma", "share_of_atoms": 0.333, "formation_energy_eV_per_atom": -0.4, "structure_is_from": "the Materials Project"}, {"formula": "LaCo", "space_group": "P6_3/mmc", "share_of_atoms": 0.222, "formation_energy_eV_per_atom": -0.07, "structure_is_from": "our own calculations"}], "energy_above_that_mixture_meV_per_atom": 166}, "structure": {"cell": {"a": 7.348, "c": 3.882}, "sites": [["La", "3f", 0.4206, 0, 0], ["Co", "1a", 0, 0, 0], ["Co", "2d", "1/3", "2/3", 0.5], ["Zn", "3g", 0.7731, 0, 0.5]], "relaxed_in": "r²SCAN", "before_relaxation": {"source": "a calculated one from the Alexandria database", "space_group": "P-62m", "cell": {"a": 7.153, "c": 3.951}, "sites": [["La", "3f", 0.4179, 0, 0], ["Co", "1a", 0, 0, 0], ["Co", "2d", "1/3", "2/3", 0.5], ["Zn", "3g", 0.7715, 0, 0.5]]}}, "notes_on_the_results": {"notes": ["Another structure of this formula, one from OQMD in space group C2/m, lies 93 meV per atom below the crystal. That structure has a formation energy of −0.154 eV per atom and 19.8 Å³ per atom, and is listed with 6 atoms in its primitive cell. On its own mesh of k-points, that structure's gap is zero in r²SCAN.", "The relaxed crystal is itself among the listed phases, one built by analogy with a form of LaNiZn.", "In its magnetic order, a distortion strains the crystal by up to 1.9% and shifts atoms by up to 0.05 Å, which is averaged out in the structure that is given."]}, "run_times": {"relaxation_and_ground_state": ["The learned potential PET-OMat, first guess at the structure, which DFT may not use (9 atoms): 9 s on 4 vCPUs (AMD EPYC).", "r²SCAN single point, 2 runs (9 atoms, spin-polarised): 73 s (225 k-points, light settings) and 3.7 min (96 k-points) on 4 vCPUs (Intel Xeon).", "r²SCAN relaxation, 2 runs (spin-polarised): 39 s (9 atoms, 270 k-points, 6 steps) and 64 s (18 atoms, 112 k-points, 7 steps) on 16 vCPUs (Intel Xeon).", "r²SCAN single point, 13 runs (9 atoms): from 14 s (225 k-points, light settings) to 1.8 min (624 k-points, spin-polarised) on 4 vCPUs (Intel Xeon), summing to 8.9 min.", "r²SCAN single point, 12 runs (18 atoms, spin-polarised): from 13 s (5×5×5 k-mesh, light settings) to 66 s (312 k-points) on 16 vCPUs, summing to 7.4 min.", "r²SCAN single point with band energies (18 atoms, 312 k-points, bands at 147 k-points, spin-polarised): 2.5 min on 16 vCPUs (Intel Xeon).", "Together these used 4.0 vCPU-hours."]}}